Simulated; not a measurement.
{"formula": "SrPd2Al", "space_group": "Pmmn", "property": "phonon-limited electrical resistivity", "method": {"name": "Harmonic phonons and their coupling to the electrons by linear response in r²SCAN, without spin–orbit coupling, and then the Boltzmann equation, whose result our own script scales to the converged plasma energy", "program": "dft", "known_error": "In our tests it gave 0.35 to 1.6 times the measured resistivities of 37 compounds, and typically 0.85 times."}, "notes": ["The mesh of phonons stands for a supercell 11 Å wide. The electrons' smearing of 0.4 eV, with which the phonons were calculated, can hide a weak charge-density wave. For the sums over the Fermi surface, the phonons and their coupling were interpolated onto a much denser mesh.", "The resistivity that is given without an axis is the inverse of the conductivity's mean over directions, the mean free path is a mean too, and the plasma energy a root mean square.", "In our tests on 20 superconductors, λ in r²SCAN was typically 1.5 times the value inferred from experiment."], "values": {"resistivity_300K_microohm_cm": 11, "resistivity_by_axis_300K_microohm_cm": {"a": 7.3, "b": 8.6, "c": 45}, "resistivity_rise_300K_percent_per_K": 0.36, "resistivity_77K_microohm_cm": 1.9, "resistivity_of_8nm_wire_along_best_of_three_axes_300K_microohm_cm": 19, "current_weighted_mean_free_path_300K_nm": 16, "drude_lifetime_300K_fs": 21, "electronic_thermal_conductivity_by_wiedemann_franz_300K_W_per_m_K": 67, "plasma_energy_eV": 4.6, "plasma_energy_by_axis_eV": {"a": 5.7, "b": 5.1, "c": 2.3}, "root_mean_square_fermi_speed_1e6_m_per_s": 0.74, "states_of_both_spins_at_fermi_level_per_eV_per_atom": 0.33, "electron_phonon_coupling_lambda": 0.21, "transport_electron_phonon_coupling": 0.21, "phonon_energy_below_which_half_of_the_transport_coupling_lies_meV": 12, "phonon_energy_below_which_half_of_the_resistivity_at_77K_lies_meV": 10}, "structure": {"origin_choice": 2, "cell": {"a": 4.305, "b": 6.901, "c": 5.948}, "sites": [["Sr", "2a", 0.25, 0.25, 0.1408], ["Pd", "4e", 0.25, 0.0528, 0.6347], ["Al", "2b", 0.25, 0.75, 0.3794]], "relaxed_in": "r²SCAN", "starting_structure": "a calculated one from the Alexandria database"}, "ground_state": {"method": "r²SCAN", "program": "dft", "energy_above_hull_meV_per_atom": 9, "magnetic_order": "none"}, "notes_on_the_results": {"notes": ["In μΩ cm, the resistivity is 1207 times the transport coupling, λ_tr, over the square of the plasma energy in eV, times 0.96 for how fully 300 K excites the phonons, and times 0.99 for the rest: the current favours the states that scatter least, and the bands change within kT of the Fermi level. The rise with temperature and the value at 77 K are by Ziman's formula, which at 77 K lay 10 to 80% above the full Boltzmann equation in our tests.", "The wire is a square one along a, the best of three directions at right angles, whose walls scatter every electron diffusely. Wires in other directions may differ: in our two tests on cubic metals, they gave up to 7% more in NiAl, and about twice as much in ReO₃.", "The mean free path isn't scaled to the converged plasma energy, and its convergence with the mesh for the Fermi surface wasn't checked. With an eighth of the points on the mesh for the Fermi surface, the resistivity comes out 1% higher, and changes by up to 3% along single directions, and the wire's differs by under 1%. The full mesh's density of states is within 3% of the converged one. The phonons' own mesh wasn't refined. At q = (0, 0.5, 0), q = (0, 0.5, 0.5), q = (0.5, 0.5, 0) and q = (0.5, 0.5, 0.5) in the reciprocal axes of the cell that is given, where a distortion would double the primitive cell, the phonons are merely interpolated, so an instability there could be missed."]}, "run_times": {"this_property": ["r²SCAN single point, 2 runs (8 atoms): 8 s (48 k-points) and 25 s (480 k-points) on 4 vCPUs (Intel Xeon).", "r²SCAN relaxation (8 atoms, 210 k-points, 4 steps): 13 s on 16 vCPUs (Intel Xeon).", "r²SCAN DFPT electron–phonon coupling with its ground state, Boltzmann resistivity and Eliashberg equations (8 atoms, 216 k-points, 8-point q-mesh, 4,096-point fine k- and q-mesh): 53 min on 60 vCPUs (Intel Xeon).", "Together these used 53 vCPU-hours."]}}